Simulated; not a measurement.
{"step": "HCOOH* → COOH* + H*", "covered_by": "CO*, 8 in the cell, or 7.1 a nm²", "face": "Mo(110)", "about": "Part of a network of reactions for the thermal atomic layer deposition of Mo on itself. The slab was cut from the crystal at rev-vdW-DF2's lattice (a = 3.149 Å), and is 6.7 Å thick, with its lowest 50% of atoms held. In rev-vdW-DF2's tests of this slab with Cl, CO and an adatom, a finer k-mesh than the energies' moved an energy of adsorption by up to 0.03 eV (1.5%), a wider cell (where the site was the same) by 0.02 eV (0.8%), and more held layers by 0.02 eV (0.9%), where the percentages are of those energies' mean size. ", "method": "Plane-wave PAW DFT in our DFT code. rev-vdW-DF2 made the structures and vibrations, from starts that learned potentials proposed, and r²SCAN+rVV10, optB88-vdW and RPBE are single points on those structures. optB88-vdW is close kin to rev-vdW-DF2, so their agreement shows little. RPBE has no dispersion, so it binds large fragments too weakly, to the slab and to each other. A star marks what is adsorbed. Energies are electronic, with no zero-point energy unless they say so. PET-MAD ran with D3 dispersion. The slab is Mo64, with its lowest 32 atoms held, in a cell of 1.12 nm² by 22.5 Å, with a dipole correction. Its k-mesh is 2×2 shifted for structures and 3×3 for energies, which are extrapolated from a Gaussian smearing of 0.2 eV. Each energy had a search for lower electronic states. rev-vdW-DF2's also tested for a magnet, and the other methods have spin only where it found one. In a bond or a structure the slab's atoms are marked (s) and the layer's (l), and z is from the slab's highest atom under the layer alone. Atoms count as bonded within 1.22 times the sum of their covalent radii plus 0.1 Å, and hollows of different stacking aren't told apart. Wavenumbers are with the slab held still, so by the reduced mass the stretch of a bond to one of its atoms is too low, by up to about half where that atom is much the lighter. The layer is held still too, so the stretch of a heavy atom's bond to one of its light atoms can be several times too low. The layer's copies are spectators, and whatever the equation names is added to them. Every structure has that same count, which stay whole on the slab but are arranged anew, and its energy is taken against the layer alone, as its own search arranged it, which needn't be the lowest way. What is added can squeeze the spectators into the rest of a small cell, which can cost more than on a wide face at this coverage. Only a metal atom that is added, bare or in a complex, may bond to spectators, and not if one of its ligands is their like. Any other bond to one counts as another species, and so as another step. Whether such a layer would form, or last at a process's temperature, isn't tested here. Each reactant and product is at its lowest found, in a cell of its own with the whole layer.", "the_layer_alone_in_rev-vdW-DF2": {"copies_by_their_bonds": {"C to 3 Mo": 8}}, "search": "The learned potential PET-MAD began 18 scans and 40 guesses with the bonds half made, tried tops in 64 further arrangements of the spectators, and refined the lowest. DFT tried 3 of its lowest paths, and a lower one may exist. Moves between sites, of the spectators too, are taken to be faster than the step.", "known_errors": ["Against 15 barriers of small molecules on Ru, Rh, Ir and NiAl, derived from measurements (three are those of functionals that match molecular beams, one of them RPBE), the mean absolute error was 0.41 eV (46% of the mean size) in rev-vdW-DF2, 0.50 (55%) in r²SCAN+rVV10, 0.35 (39%) in optB88-vdW and 0.16 (18%) in RPBE. On average rev-vdW-DF2 put the 7 from the gas 0.56 eV (77%) too low, the 5 splittings on the surface 0.29 eV (31%) too low and the 3 recombinations 0.28 eV (22%) too high. In rev-vdW-DF2, 29 differences between them of over 0.2 eV (0.87 on average) were 58% off, and 86% had the right sign. So rev-vdW-DF2 missed our pass mark (0.2 eV and 25%, with differences under 50% off and 85% right in sign). RPBE met it. Trends between faces are barely tested. No measured case had a halogen, a precursor or a large ligand, or was on Mo or a silicide.", "That check is of clean faces. Among spectators only two values were checked, water's binding among O on Ru and CO's barrier to burning among O on Rh (with 0.44 of a layer, against the measured 0.5), and the mean absolute error was 0.18 eV (20% of the mean size) in rev-vdW-DF2, 0.33 (37%) in r²SCAN+rVV10, 0.18 (21%) in optB88-vdW and 0.27 (30%) in RPBE. These are too few for a pass.", "A lower arrangement may exist. A fragment that is no step's reactant has seldom had such a start.", "Of 161 random states and tops on covered faces, a search twice as long from another seed found one lower by over 0.1 eV for 29 (18%), by 1.12 eV at most, and only a higher one for 25. It found one for 1 of the 2 that had none.", "In 14 random cases with no spin in the narrower cells, VASP's r²SCAN+rVV10 gave the saddles' heights over their two ends within 0.008 eV of this program's on average (1.0% of their mean size), and 0.04 eV at worst."], "outcome": "The top is a saddle that was converged on DFT's forces, with a negative curvature along its mode. DFT relaxations from its two sides gave the structures before and after it. Those could stop at 0.05 eV/Å, so either may be a shelf and no true minimum.", "top_above_the_reactants_eV": {"covered": {"rev-vdW-DF2": 0.42, "r²SCAN+rVV10": 0.56, "optB88-vdW": 0.42, "RPBE": 0.04, "range": "0.52 eV, 144% of their mean size (0.14 eV without RPBE)"}, "clean": {"rev-vdW-DF2": 0.42, "r²SCAN+rVV10": 0.41, "optB88-vdW": 0.49, "RPBE": 0.29}}, "top_above_the_free_molecule_eV": {"covered": {"rev-vdW-DF2": -1.0, "r²SCAN+rVV10": -1.16, "optB88-vdW": -1.14, "RPBE": -0.16, "range": "1.00 eV, 116% of their mean size (0.16 eV without RPBE)", "signs": "agree"}, "clean": {"rev-vdW-DF2": -1.27, "r²SCAN+rVV10": -1.53, "optB88-vdW": -1.23, "RPBE": -0.38}}, "top_above_the_products_eV": {"covered": {"rev-vdW-DF2": 0.85, "r²SCAN+rVV10": 0.98, "optB88-vdW": 0.9, "RPBE": 0.75, "range": "0.23 eV, 26% of their mean size (0.13 eV without RPBE)"}, "clean": {"rev-vdW-DF2": 0.84, "r²SCAN+rVV10": 0.94, "optB88-vdW": 0.83, "RPBE": 0.79}}, "reaction_energy_eV": {"covered": {"rev-vdW-DF2": -0.43, "r²SCAN+rVV10": -0.42, "optB88-vdW": -0.47, "RPBE": -0.71, "range": "0.29 eV, 57% of their mean size (0.05 eV without RPBE)", "signs": "agree"}, "clean": {"rev-vdW-DF2": -0.42, "r²SCAN+rVV10": -0.53, "optB88-vdW": -0.34, "RPBE": -0.51}}, "rise_of_the_top_from_the_clean_face_eV": {"rev-vdW-DF2": 0.27, "r²SCAN+rVV10": 0.36, "optB88-vdW": 0.09, "RPBE": 0.22, "range": "0.27 eV, 115% of their mean size (0.27 eV without RPBE)", "signs": "agree"}, "rates": {"about": "By transition-state theory, at kT/h over the highest in free energy of the top and the two sides, with no tunnelling, diffusion or count of equivalent paths. Where two fragments meet, a constant is per site, and is to be multiplied by both coverages. The adsorbate's atoms vibrate harmonically on a rigid slab, with imaginary modes and those under 50 cm⁻¹ raised to that, which understates the entropy of what is loosely bound. They leave out the layer's own vibrations and the entropy of its arrangements.", "°C": [200, 300, 400], "forward": {"rev-vdW-DF2_zero_point_change_to_the_top_eV": -0.12, "rev-vdW-DF2_prefactor_over_the_top_at_300_°C_per_s": "9.1e+12", "log10_rate_constant_per_s": {"rev-vdW-DF2": [9.6, 10.3, 10.7], "r²SCAN+rVV10": [8.1, 9.0, 9.7], "optB88-vdW": [9.6, 10.2, 10.7], "RPBE": [13.0, 13.1, 13.1], "range": [4.9, 4.1, 3.4], "range_without_RPBE": [1.5, 1.3, 1.0]}}, "backward": {"rev-vdW-DF2_zero_point_change_to_the_top_eV": -0.02, "rev-vdW-DF2_prefactor_over_the_top_at_300_°C_per_s": "5.8e+12", "log10_rate_constant_per_s": {"rev-vdW-DF2": [3.8, 5.4, 6.5], "r²SCAN+rVV10": [2.5, 4.3, 5.6], "optB88-vdW": [3.4, 5.0, 6.2], "RPBE": [4.2, 5.8, 6.9], "range": [1.7, 1.5, 1.3], "range_without_RPBE": [1.3, 1.1, 0.9]}}, "from_the_gas": {"about": "Of an ideal gas that is trapped at every collision, and then either leaves or takes this step, on 15 sites a nm². It assumes a free way to where the path begins, which may be a ready hole in the layer, so the real chance may be orders of magnitude lower.", "collisions_per_site_and_s_at_10_Pa": [12000.0, 11000.0, 10000.0], "log10_chance_per_collision_if_the_way_in_is_free": {"rev-vdW-DF2": [0.0, 0.0, 0.0], "r²SCAN+rVV10": [0.0, 0.0, 0.0], "optB88-vdW": [0.0, 0.0, 0.0], "RPBE": [-3.3, -3.5, -3.6], "range": [3.3, 3.5, 3.6], "range_without_RPBE": [0.0, 0.0, 0.0]}}}, "in_rev-vdW-DF2": {"apart": {"HCOOH*": "O to 2 Mo; C to 3 Mo; O to 1 Mo", "H*": "H to 3 Mo", "COOH*": "O to 2 Mo; C to 2 Mo"}, "along_the_path": {"before": {"eV_against_the_top_on_the_structures_mesh": -0.02, "parting_C2–H3_Å": 1.19, "bonded": "O to 2 Mo; C to 2 Mo; H to 1 Mo"}, "top": {"eV_against_the_top_on_the_structures_mesh": 0.0, "parting_C2–H3_Å": 1.31, "bonded": "O to 2 Mo; C to 2 Mo; H to 1 Mo"}, "after": {"eV_against_the_top_on_the_structures_mesh": -0.64, "parting_C2–H3_Å": 2.56, "bonded": "O to 2 Mo; C to 2 Mo; H to 3 Mo"}}, "at_the_top": {"bonds_to_the_slab_Å": {"O1–Mo(s)": [2.19, 2.21], "C2–Mo(s)": [2.19, 2.42], "H3–Mo(s)": [1.9]}, "own_bonds_Å": {"O1–C2": 1.36, "C2–H3": 1.31, "C2–O4": 1.34, "O4–H5": 0.98}, "bader_charge_e": -0.74, "bader_charges_e": {"O1": -1.08, "C2": 0.88, "H3": -0.07, "O4": -1.06, "H5": 0.59}, "work_function_eV": {"the_layer_alone": 6.35, "with_it": 5.9}, "wavenumbers_cm-1": "129i 133 209 253 318 361 499 566 745 939 1050 1195 1278 1532 3529", "to_the_nearest_spectators_Å": ["O1–C(l) 2.97", "O4–O(l) 3.22", "H3–C(l) 3.23"], "structure_Å": "O1 0.00 0.00 1.63; C2 0.97 0.94 1.72; H3 2.13 0.36 1.54; O4 0.98 1.63 2.88; H5 0.27 1.29 3.47; Mo(s) 0.34 -1.29 -0.13; Mo(s) -0.64 1.24 -0.06; Mo(s) 2.10 1.27 -0.13; C(l) -2.63 1.37 1.83; O(l) 1.93 4.68 2.47; C(l) 5.35 0.46 1.70"}}, "doubts": ["The barrier to getting through the layer from the gas has no estimate here, and may be what limits this step."], "run_times": ["a search for a fragment's layers with the learned potential PET-MAD (104 atoms): 2,762 s on 16 vCPUs (AMD EPYC).", "anneals by molecular dynamics, and relaxations with a learned potential, and not DFT (80 atoms): 121 s on one shared H100.", "relaxations with a learned potential, and not DFT (80 atoms): 1 s on one shared H100.", "rev-vdW-DF2 relaxation of a slab in our DFT code, 4 runs (80 atoms): 62 to 118 s each on 16 vCPUs (AMD EPYC).", "rev-vdW-DF2 single point on a slab in our DFT code, with a search for lower electronic states, 3 runs (80 to 85 atoms): 67 to 417 s each on 16 vCPUs (AMD EPYC, Intel Xeon).", "a search for a fragment's poses with the learned potential PET-MAD (69 atoms): 295 s on 16 vCPUs (AMD EPYC).", "a search for a step's saddles with the learned potential PET-MAD, 2 runs (69 to 85 atoms): 465 to 1,375 s each on 16 vCPUs (AMD EPYC).", "a search for a fragment's poses among spectators with the learned potential PET-MAD (85 atoms): 422 s on 16 vCPUs (Intel Xeon).", "rev-vdW-DF2 search for a saddle and its ends in our DFT code, with the learned potential PET-MAD choosing the steps (85 atoms): 2,328 s on 16 vCPUs (Intel Xeon).", "r²SCAN+rVV10 single point on a slab in our DFT code, with a search for lower electronic states, 2 runs (80 to 85 atoms): 118 to 198 s each on 16 vCPUs (AMD EPYC).", "optB88-vdW single point on a slab in our DFT code, with a search for lower electronic states, 2 runs (80 to 85 atoms): 43 to 100 s each on 16 vCPUs (AMD EPYC, Intel Xeon).", "RPBE single point on a slab in our DFT code, with a search for lower electronic states, 2 runs (80 to 85 atoms): 37 to 71 s each on 16 vCPUs (AMD EPYC, Intel Xeon).", "rev-vdW-DF2 force constants of an adsorbate by finite differences in our DFT code (85 atoms): 926 s on 16 vCPUs (Intel Xeon)."]}